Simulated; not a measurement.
{"material": "amorphous B₀.₈Si₀.₂O₁.₆ on Si₃Ge", "family": "amorphous insulators on silicon, germanium and other cubic channels", "design": {"channel": "Si3Ge", "host": "B", "guest": "Si", "share": 0.2, "nitrogen": 0}, "what": "one periodic stack of amorphous B₀.₈Si₀.₂O₁.₆ and Si₃Ge(001), with two interfaces", "formula": "B44Ge24O104Si75", "method": "A stack is periodic, with two abrupt interfaces on Si₃Ge(001), and has no native oxide, interlayer, hydrogen or fixed charge. The insulator has just enough extra anions to take the electrons of the faces' cut bonds. The channel is an unstrained, ordered cell of eight atoms, and not a random alloy. The insulator was melted and quenched between the faces by the learned potential PET-MAD, with every mass set to 25 u, under restraints that keep the channel whole, its back bonds free of anions, the anions apart and the film unpolarised. Then r²SCAN relaxed it for up to about eight steps at one k-point, with the channel's inner planes held, and lined up the two sides by the potentials at their atoms. The insulator's edges are medians over 6 cells of the glass alone, which PET-MAD quenched and r²SCAN relaxed. They are from PBE0 with 1/ε∞ of exact exchange, in one snapshot of PET-MAD's zero-point and 300 K vibrations. The channel's edges are HSE06's at r²SCAN's lattice, with the valence edge raised as spin–orbit coupling raises r²SCAN's. The code is our DFT code, but for the channel's lattice and spin–orbit shift and the glass's ε∞, which are VASP's.", "check_against_measurements": {"summary": "This method failed its check, against internal photoemission from one group on 12 channels and photoemission from seven groups on silicon. Between channels, a change in the insulator's conduction edge over the channel's valence edge was 0.68 eV off (root mean square), where 0.5 was allowed and predicting no change gives 0.70. A change of insulator was 0.69 eV off for electrons, against 0.64, and 0.87 for holes, against 0.92. Without silica, both were about twice as far off as predicting no change. Against internal photoemission, the conduction edges of insulators other than silica lay 0.5 eV too low on silicon, on average, and 0.5 eV too high on germanium. Barriers for holes were 0.7 eV too high on average, and Al₂O₃'s and HfO₂'s on silicon 0.9 to 2.3 eV too high. Nine of the alloy channels weren't compared, SiGe among them. The channel's gap, which the barrier for electrons subtracts, is unchecked, as are the density, the permittivity and the bonds.", "properties": {}}, "caveats": ["The potential feels no long-range field, and it sets where the ions near the interface end up, and so the interface's dipole. Melting eight pairs again in r²SCAN moved their mean barriers by up to 0.7 eV, and the standard errors leave that out.", "A stack has a gap if r²SCAN gives it over 0.3 eV at its one k-point. The others are averaged in, and the mean is unsound if they are the majority.", "By our own rule, a cell is partly crystallised if its cations' strongest Bragg peak is over half a perfect crystal's. Glassy ones have 0.15 to 0.4 of it, and some lie between.", "The hybrid's gaps of these glasses can miss those of real films by about 2 eV either way. Silica's is 9.9 eV against a measured 8.9 (Afanas'ev and Stesmans, 2000)."], "this_stack": {"electron_barrier_ev": 4.033, "hole_barrier_ev": 5.436, "r2scan_gap_at_one_k_point_ev": 1.241}, "mean_of_all_stacks": {"electron_barrier_ev": 4.033, "hole_barrier_ev": 5.435, "percent_with_a_gap": 80.0}, "partly_crystallised": false, "strongest_bragg_peak_of_the_cations": 0.139, "mean_atom_of_the_channel_faces": {"bonds_to_insulator_anions": 2.0, "bonds_to_insulator_cations": 0.062, "bonds_along_the_face": 0.0, "share_with_under_four_bonds": 0.0}, "largest_force_left_ev_angstrom": 0.098, "quench_ps": 13.8, "structure_from_learned_potential": {"lattice_angstrom": [[10.99, 0.0, 0.0], [0.0, 10.99, 0.0], [0.0, 0.0, 33.85]], "sites_fractional": [["Si", 0.9695, 0.9696, 0.4052], ["Si", 0.284, 0.2849, 0.4105], ["Si", 0.9806, 0.4765, 0.4047], ["Si", 0.2712, 0.752, 0.4049], ["Si", 0.4728, 0.9628, 0.4069], ["Si", 0.7755, 0.2656, 0.4039], ["Si", 0.4868, 0.491, 0.403], ["Si", 0.7722, 0.7669, 0.4013], ["Ge", 0.1319, 0.3714, 0.3677], ["Si", 0.3776, 0.1262, 0.3716], ["Ge", 0.1214, 0.8643, 0.3685], ["Si", 0.3793, 0.625, 0.362], ["Ge", 0.6253, 0.3702, 0.3663], ["Si", 0.878, 0.1201, 0.3655], ["Ge", 0.6208, 0.8706, 0.3645], ["Si", 0.8849, 0.627, 0.3649], ["Si", 0.003, 0.2479, 0.3256], ["Ge", 0.2484, 0.0023, 0.328], ["Si", 0.0023, 0.7491, 0.3239], ["Ge", 0.2487, 0.4998, 0.324], ["Si", 0.4976, 0.2452, 0.3264], ["Ge", 0.7481, 0.0014, 0.3244], ["Si", 0.5006, 0.7486, 0.3226], ["Ge", 0.751, 0.5018, 0.3253], ["Si", 0.1236, 0.1264, 0.2841], ["Si", 0.3764, 0.3736, 0.2841], ["Si", 0.1236, 0.6264, 0.2841], ["Si", 0.3764, 0.8736, 0.2841], ["Si", 0.6236, 0.1264, 0.2841], ["Si", 0.8764, 0.3736, 0.2841], ["Si", 0.6236, 0.6264, 0.2841], ["Si", 0.8764, 0.8736, 0.2841], ["Si", 0.9986, 0.0014, 0.2444], ["Si", 0.2514, 0.2486, 0.2444], ["Si", 0.9986, 0.5014, 0.2444], ["Si", 0.2514, 0.7486, 0.2444], ["Si", 0.4986, 0.0014, 0.2444], ["Si", 0.7514, 0.2486, 0.2444], ["Si", 0.4986, 0.5014, 0.2444], ["Si", 0.7514, 0.7486, 0.2444], ["Ge", 0.1236, 0.3736, 0.2038], ["Si", 0.3764, 0.1264, 0.2038], ["Ge", 0.1236, 0.8736, 0.2038], ["Si", 0.3764, 0.6264, 0.2038], ["Ge", 0.6236, 0.3736, 0.2038], ["Si", 0.8764, 0.1264, 0.2038], ["Ge", 0.6236, 0.8736, 0.2038], ["Si", 0.8764, 0.6264, 0.2038], ["Si", 0.9986, 0.2486, 0.1623], ["Ge", 0.2514, 0.0014, 0.1623], ["Si", 0.9986, 0.7486, 0.1623], ["Ge", 0.2514, 0.5014, 0.1623], ["Si", 0.4986, 0.2486, 0.1623], ["Ge", 0.7514, 0.0014, 0.1623], ["Si", 0.4986, 0.7486, 0.1623], ["Ge", 0.7514, 0.5014, 0.1623], ["Si", 0.1236, 0.1264, 0.1218], ["Si", 0.3764, 0.3736, 0.1218], ["Si", 0.1236, 0.6264, 0.1218], ["Si", 0.3764, 0.8736, 0.1218], ["Si", 0.6236, 0.1264, 0.1218], ["Si", 0.8764, 0.3736, 0.1218], ["Si", 0.6236, 0.6264, 0.1218], ["Si", 0.8764, 0.8736, 0.1218], ["Si", 0.9995, 0.0004, 0.0822], ["Si", 0.2473, 0.2531, 0.0801], ["Si", 0.9964, 0.5029, 0.0829], ["Si", 0.253, 0.7492, 0.0828], ["Si", 0.4995, 0.0002, 0.082], ["Si", 0.7516, 0.2482, 0.0825], ["Si", 0.4996, 0.498, 0.0817], ["Si", 0.751, 0.7503, 0.082], ["Ge", 0.1046, 0.3716, 0.0399], ["Si", 0.3856, 0.1359, 0.0419], ["Ge", 0.1266, 0.8752, 0.0429], ["Si", 0.3774, 0.6257, 0.0426], ["Ge", 0.6208, 0.3653, 0.0415], ["Si", 0.8744, 0.1235, 0.0425], ["Ge", 0.612, 0.8586, 0.0412], ["Si", 0.888, 0.6388, 0.0428], ["Si", 0.9949, 0.2296, 0.9969], ["Ge", 0.2772, 0.988, 0.0058], ["Si", 0.0281, 0.74, 0.9995], ["Ge", 0.2229, 0.5241, 0.0064], ["Si", 0.5267, 0.2237, 0.996], ["Ge", 0.7269, 0.0073, 0.0063], ["Si", 0.4726, 0.7559, 0.9961], ["Ge", 0.7521, 0.5088, 0.0093], ["O", 0.9936, 0.742, 0.4821], ["O", 0.4154, 0.22, 0.8148], ["O", 0.3895, 0.2719, 0.7485], ["B", 0.5969, 0.6352, 0.5451], ["O", 0.4396, 0.0866, 0.6243], ["B", 0.4221, 0.1294, 0.5873], ["O", 0.0648, 0.2014, 0.8059], ["O", 0.2328, 0.2654, 0.4552], ["O", 0.3787, 0.868, 0.9973], ["B", 0.269, 0.4451, 0.9282], ["B", 0.7335, 0.8204, 0.5454], ["O", 0.9152, 0.1304, 0.7622], ["O", 0.4817, 0.2734, 0.9537], ["B", 0.1621, 0.6531, 0.6844], ["O", 0.0255, 0.0297, 0.4464], ["B", 0.218, 0.3342, 0.6679], ["O", 0.1353, 0.5997, 0.7894], ["O", 0.5302, 0.9752, 0.4515], ["O", 0.4975, 0.911, 0.5172], ["O", 0.5335, 0.5658, 0.4423], ["O", 0.1201, 0.3633, 0.6874], ["O", 0.6266, 0.1201, 0.9868], ["O", 0.5237, 0.723, 0.7028], ["O", 0.4338, 0.685, 0.8741], ["O", 0.8642, 0.3788, 0.4911], ["O", 0.0871, 0.3791, 0.8553], ["O", 0.1648, 0.5958, 0.7205], ["O", 0.2617, 0.0351, 0.9552], ["Si", 0.2172, 0.3577, 0.4933], ["B", 0.4019, 0.3099, 0.7867], ["B", 0.0959, 0.6422, 0.8254], ["O", 0.2878, 0.6248, 0.5891], ["O", 0.8604, 0.8762, 0.4185], ["Si", 0.3442, 0.6997, 0.5523], ["O", 0.3962, 0.053, 0.5564], ["B", 0.7393, 0.7484, 0.8997], ["B", 0.4481, 0.8211, 0.7012], ["O", 0.6884, 0.9604, 0.8111], ["O", 0.1333, 0.588, 0.8596], ["O", 0.6303, 0.8039, 0.8959], ["O", 0.2776, 0.7866, 0.8399], ["O", 0.812, 0.9522, 0.7435], ["B", 0.3934, 0.8977, 0.7654], ["O", 0.2566, 0.4948, 0.4821], ["O", 0.3101, 0.3074, 0.6495], ["B", 0.8959, 0.774, 0.4959], ["O", 0.9132, 0.9156, 0.8137], ["O", 0.092, 0.7036, 0.5992], ["O", 0.7979, 0.4539, 0.9609], ["O", 0.8864, 0.3603, 0.812], ["O", 0.5812, 0.2876, 0.72], ["O", 0.3036, 0.9373, 0.7898], ["B", 0.438, 0.9933, 0.8737], ["O", 0.3627, 0.8412, 0.7311], ["Si", 0.4892, 0.3521, 0.9129], ["B", 0.7542, 0.6393, 0.764], ["O", 0.1173, 0.1464, 0.9885], ["B", 0.5981, 0.4241, 0.5231], ["B", 0.3697, 0.7022, 0.84], ["O", 0.7526, 0.2373, 0.4506], ["O", 0.4529, 0.1215, 0.7021], ["O", 0.3501, 0.8435, 0.5639], ["O", 0.7512, 0.9276, 0.5654], ["B", 0.4734, 0.2255, 0.7224], ["O", 0.0114, 0.4849, 0.4516], ["O", 0.7087, 0.6905, 0.4372], ["O", 0.4209, 0.9136, 0.9041], ["O", 0.1237, 0.6371, 0.9854], ["B", 0.4436, 0.205, 0.8535], ["O", 0.7689, 0.3469, 0.7433], ["B", 0.0078, 0.0202, 0.4846], ["B", 0.0283, 0.1739, 0.7684], ["O", 0.6479, 0.6048, 0.9804], ["Si", 0.8872, 0.8984, 0.9354], ["Si", 0.3975, 0.0402, 0.6669], ["O", 0.9004, 0.0238, 0.6072], ["O", 0.7375, 0.1407, 0.7221], ["O", 0.7595, 0.7504, 0.7816], ["B", 0.0728, 0.3244, 0.7229], ["O", 0.7724, 0.9342, 0.9624], ["O", 0.1213, 0.9253, 0.8246], ["Si", 0.6931, 0.5361, 0.9388], ["O", 0.9904, 0.0159, 0.5201], ["O", 0.1308, 0.7739, 0.6826], ["O", 0.0429, 0.0776, 0.6576], ["B", 0.5666, 0.9464, 0.8084], ["O", 0.6584, 0.6046, 0.7415], ["Si", 0.7954, 0.8907, 0.7869], ["B", 0.9819, 0.4058, 0.4819], ["O", 0.8732, 0.3756, 0.4029], ["O", 0.6548, 0.534, 0.5305], ["O", 0.1545, 0.4672, 0.9155], ["B", 0.5199, 0.884, 0.4793], ["B", 0.6979, 0.2578, 0.7278], ["O", 0.788, 0.8052, 0.5082], ["B", 0.4145, 0.5416, 0.783], ["B", 0.0179, 0.8568, 0.822], ["B", 0.173, 0.1177, 0.9522], ["O", 0.1952, 0.5951, 0.6507], ["O", 0.8426, 0.8173, 0.8986], ["O", 0.0984, 0.9618, 0.7141], ["O", 0.2515, 0.0409, 0.6713], ["B", 0.1093, 0.8399, 0.7163], ["O", 0.3032, 0.4599, 0.9665], ["O", 0.2924, 0.303, 0.53], ["O", 0.5148, 0.9164, 0.7729], ["O", 0.4988, 0.9517, 0.8415], ["O", 0.3548, 0.4038, 0.9024], ["O", 0.9314, 0.2373, 0.9532], ["O", 0.2354, 0.6721, 0.443], ["B", 0.7604, 0.3184, 0.482], ["O", 0.7502, 0.626, 0.9063], ["O", 0.0156, 0.7348, 0.8287], ["O", 0.5244, 0.2782, 0.8732], ["O", 0.5305, 0.7623, 0.4694], ["O", 0.9799, 0.816, 0.9619], ["O", 0.0873, 0.9153, 0.6152], ["O", 0.4501, 0.5629, 0.745], ["B", 0.5912, 0.6744, 0.4494], ["O", 0.3603, 0.8677, 0.4147], ["B", 0.0386, 0.8138, 0.598], ["B", 0.4057, 0.3159, 0.5467], ["O", 0.0725, 0.3564, 0.5042], ["B", 0.2352, 0.8817, 0.8177], ["O", 0.3937, 0.4289, 0.7986], ["O", 0.9991, 0.402, 0.7429], ["O", 0.8468, 0.5591, 0.7712], ["B", 0.1919, 0.6446, 0.6134], ["O", 0.5885, 0.4574, 0.9183], ["O", 0.2685, 0.6908, 0.5115], ["Si", 0.9824, 0.162, 0.9144], ["O", 0.657, 0.3334, 0.5032], ["O", 0.0948, 0.7783, 0.7516], ["O", 0.131, 0.167, 0.9179], ["O", 0.391, 0.3865, 0.4168], ["O", 0.952, 0.0193, 0.9194], ["O", 0.9314, 0.213, 0.8733], ["O", 0.9267, 0.8228, 0.5806], ["B", 0.4137, 0.9356, 0.5465], ["B", 0.8619, 0.9309, 0.5835], ["O", 0.4752, 0.6404, 0.5458], ["O", 0.3957, 0.109, 0.8749], ["O", 0.3988, 0.6429, 0.8063], ["B", 0.1341, 0.0277, 0.681], ["B", 0.0105, 0.0096, 0.6257], ["Si", 0.8733, 0.415, 0.7674], ["B", 0.8251, 0.0756, 0.7409], ["Si", 0.9905, 0.2875, 0.8363], ["B", 0.5425, 0.6334, 0.7302], ["O", 0.6608, 0.7329, 0.5595], ["O", 0.4524, 0.9019, 0.6711], ["O", 0.4762, 0.723, 0.9492], ["O", 0.0984, 0.2106, 0.7364], ["B", 0.1295, 0.6575, 0.7537], ["O", 0.4806, 0.4054, 0.5331], ["Si", 0.4875, 0.7819, 0.9057], ["B", 0.1248, 0.4768, 0.876], ["B", 0.2517, 0.6185, 0.4794], ["O", 0.4417, 0.2484, 0.5781]]}, "structure_after_r2scan": {"lattice_angstrom": [[10.99, 0.0, 0.0], [0.0, 10.99, 0.0], [0.0, 0.0, 33.85]], "sites_fractional": [["Si", 0.9659, 0.9706, 0.4056], ["Si", 0.2809, 0.2885, 0.4095], ["Si", 0.9747, 0.4808, 0.4036], ["Si", 0.2677, 0.7576, 0.4041], ["Si", 0.4697, 0.9662, 0.4064], ["Si", 0.7727, 0.267, 0.4027], ["Si", 0.4848, 0.4913, 0.4023], ["Si", 0.7704, 0.7663, 0.4012], ["Ge", 0.129, 0.3757, 0.3676], ["Si", 0.376, 0.1293, 0.3716], ["Ge", 0.1181, 0.8675, 0.3684], ["Si", 0.3772, 0.6275, 0.3627], ["Ge", 0.6227, 0.3715, 0.3657], ["Si", 0.8764, 0.1207, 0.3656], ["Ge", 0.6179, 0.8708, 0.3652], ["Si", 0.8818, 0.6298, 0.3639], ["Si", 0.0022, 0.2482, 0.3255], ["Ge", 0.2489, 0.003, 0.3276], ["Si", 0.0019, 0.75, 0.3232], ["Ge", 0.2494, 0.5011, 0.3237], ["Si", 0.4965, 0.2456, 0.3256], ["Ge", 0.7478, 1.0, 0.3243], ["Si", 0.4997, 0.7482, 0.3226], ["Ge", 0.7505, 0.5017, 0.3246], ["Si", 0.1236, 0.1264, 0.2841], ["Si", 0.3764, 0.3736, 0.2841], ["Si", 0.1236, 0.6264, 0.2841], ["Si", 0.3764, 0.8736, 0.2841], ["Si", 0.6236, 0.1264, 0.2841], ["Si", 0.8764, 0.3736, 0.2841], ["Si", 0.6236, 0.6264, 0.2841], ["Si", 0.8764, 0.8736, 0.2841], ["Si", 0.9986, 0.0014, 0.2444], ["Si", 0.2514, 0.2486, 0.2444], ["Si", 0.9986, 0.5014, 0.2444], ["Si", 0.2514, 0.7486, 0.2444], ["Si", 0.4986, 0.0014, 0.2444], ["Si", 0.7514, 0.2486, 0.2444], ["Si", 0.4986, 0.5014, 0.2444], ["Si", 0.7514, 0.7486, 0.2444], ["Ge", 0.1236, 0.3736, 0.2038], ["Si", 0.3764, 0.1264, 0.2038], ["Ge", 0.1236, 0.8736, 0.2038], ["Si", 0.3764, 0.6264, 0.2038], ["Ge", 0.6236, 0.3736, 0.2038], ["Si", 0.8764, 0.1264, 0.2038], ["Ge", 0.6236, 0.8736, 0.2038], ["Si", 0.8764, 0.6264, 0.2038], ["Si", 0.9986, 0.2486, 0.1623], ["Ge", 0.2514, 0.0014, 0.1623], ["Si", 0.9986, 0.7486, 0.1623], ["Ge", 0.2514, 0.5014, 0.1623], ["Si", 0.4986, 0.2486, 0.1623], ["Ge", 0.7514, 0.0014, 0.1623], ["Si", 0.4986, 0.7486, 0.1623], ["Ge", 0.7514, 0.5014, 0.1623], ["Si", 0.1236, 0.1264, 0.1218], ["Si", 0.3764, 0.3736, 0.1218], ["Si", 0.1236, 0.6264, 0.1218], ["Si", 0.3764, 0.8736, 0.1218], ["Si", 0.6236, 0.1264, 0.1218], ["Si", 0.8764, 0.3736, 0.1218], ["Si", 0.6236, 0.6264, 0.1218], ["Si", 0.8764, 0.8736, 0.1218], ["Si", 0.0004, 0.9997, 0.082], ["Si", 0.2479, 0.2529, 0.0797], ["Si", 0.9989, 0.5024, 0.0829], ["Si", 0.2527, 0.7492, 0.0821], ["Si", 0.4994, 0.0007, 0.0818], ["Si", 0.7521, 0.2467, 0.083], ["Si", 0.4982, 0.4986, 0.0819], ["Si", 0.7514, 0.7504, 0.082], ["Ge", 0.1076, 0.3741, 0.0385], ["Si", 0.3858, 0.1362, 0.0406], ["Ge", 0.127, 0.8763, 0.0413], ["Si", 0.3776, 0.6251, 0.0413], ["Ge", 0.6205, 0.3645, 0.043], ["Si", 0.8757, 0.1239, 0.0421], ["Ge", 0.6146, 0.861, 0.0409], ["Si", 0.8909, 0.6397, 0.0432], ["Si", 0.9993, 0.2292, 0.9972], ["Ge", 0.2816, 0.9851, 0.0045], ["Si", 0.0258, 0.7412, 0.9982], ["Ge", 0.2223, 0.5275, 0.0038], ["Si", 0.5305, 0.2276, 0.9964], ["Ge", 0.7278, 0.0106, 0.0058], ["Si", 0.4774, 0.7565, 0.9968], ["Ge", 0.7568, 0.5039, 0.013], ["O", 0.9745, 0.7613, 0.4881], ["O", 0.4444, 0.2105, 0.8185], ["O", 0.3672, 0.2448, 0.7552], ["B", 0.5803, 0.6102, 0.5486], ["O", 0.4051, 0.0633, 0.6273], ["B", 0.4022, 0.1122, 0.5909], ["O", 0.0504, 0.1828, 0.8038], ["O", 0.2254, 0.2712, 0.4541], ["O", 0.3793, 0.8642, 0.9932], ["B", 0.2736, 0.451, 0.9233], ["B", 0.7087, 0.7946, 0.5544], ["O", 0.8944, 0.1185, 0.7611], ["O", 0.4924, 0.288, 0.9546], ["B", 0.1414, 0.6544, 0.6835], ["O", 0.0164, 0.0257, 0.4486], ["B", 0.2304, 0.3426, 0.6798], ["O", 0.0851, 0.5866, 0.7867], ["O", 0.5253, 0.9799, 0.4516], ["O", 0.5252, 0.9011, 0.5168], ["O", 0.5369, 0.5629, 0.4414], ["O", 0.1142, 0.3557, 0.6868], ["O", 0.6283, 0.1234, 0.986], ["O", 0.4907, 0.7048, 0.7056], ["O", 0.4086, 0.6844, 0.8788], ["O", 0.8503, 0.3847, 0.4895], ["O", 0.1139, 0.3602, 0.8515], ["O", 0.135, 0.5924, 0.7187], ["O", 0.2609, 0.0308, 0.9537], ["Si", 0.2051, 0.3662, 0.4909], ["B", 0.3976, 0.2917, 0.7914], ["B", 0.0315, 0.6244, 0.8217], ["O", 0.2975, 0.631, 0.5904], ["O", 0.8565, 0.8768, 0.4181], ["Si", 0.3442, 0.6979, 0.5503], ["O", 0.4384, 0.0457, 0.5585], ["B", 0.742, 0.7459, 0.8991], ["B", 0.4113, 0.8001, 0.7041], ["O", 0.6367, 0.946, 0.8079], ["O", 0.0529, 0.5665, 0.8561], ["O", 0.6271, 0.7723, 0.8868], ["O", 0.2339, 0.7709, 0.8497], ["O", 0.7743, 0.9499, 0.7434], ["B", 0.3402, 0.8597, 0.7664], ["O", 0.2438, 0.5028, 0.479], ["O", 0.3391, 0.3311, 0.6735], ["B", 0.8754, 0.772, 0.5041], ["O", 0.8655, 0.9103, 0.814], ["O", 0.105, 0.7164, 0.5975], ["O", 0.794, 0.4477, 0.9636], ["O", 0.9045, 0.369, 0.8106], ["O", 0.5538, 0.2879, 0.7264], ["O", 0.2486, 0.8897, 0.791], ["B", 0.4482, 0.9899, 0.8757], ["O", 0.3144, 0.8078, 0.7309], ["Si", 0.5003, 0.3659, 0.9137], ["B", 0.7234, 0.6272, 0.7628], ["O", 0.1209, 0.1462, 0.9878], ["B", 0.5913, 0.3969, 0.5296], ["B", 0.3293, 0.6903, 0.8481], ["O", 0.7451, 0.2389, 0.4491], ["O", 0.4433, 0.1142, 0.7038], ["O", 0.3691, 0.8402, 0.561], ["O", 0.7309, 0.8975, 0.5759], ["B", 0.4502, 0.2169, 0.726], ["O", 0.9957, 0.4981, 0.4511], ["O", 0.7133, 0.6873, 0.4378], ["O", 0.4463, 0.913, 0.9071], ["O", 0.1215, 0.6396, 0.9829], ["B", 0.4805, 0.2075, 0.857], ["O", 0.737, 0.3346, 0.7563], ["B", 0.9765, 0.0191, 0.485], ["B", 0.0063, 0.1633, 0.7667], ["O", 0.6533, 0.6061, 0.9857], ["Si", 0.883, 0.9032, 0.9346], ["Si", 0.3745, 0.0304, 0.6722], ["O", 0.8814, 0.0119, 0.6115], ["O", 0.7132, 0.1441, 0.7232], ["O", 0.7232, 0.7423, 0.7774], ["B", 0.0469, 0.3168, 0.7191], ["O", 0.7667, 0.9378, 0.9609], ["O", 0.0737, 0.901, 0.8296], ["Si", 0.6977, 0.5429, 0.9436], ["O", 0.9382, 0.0214, 0.5189], ["O", 0.0984, 0.7714, 0.6814], ["O", 0.0248, 0.0779, 0.6599], ["B", 0.5152, 0.9261, 0.8066], ["O", 0.6243, 0.5827, 0.7438], ["Si", 0.7516, 0.8829, 0.7855], ["B", 0.9675, 0.4146, 0.4804], ["O", 0.8718, 0.3755, 0.4026], ["O", 0.6433, 0.5074, 0.5395], ["O", 0.1667, 0.4855, 0.9067], ["B", 0.5285, 0.8835, 0.4774], ["B", 0.6698, 0.2558, 0.7344], ["O", 0.7644, 0.7765, 0.5177], ["B", 0.3793, 0.5276, 0.7909], ["B", 0.9659, 0.8433, 0.8224], ["B", 0.1744, 0.1158, 0.9515], ["O", 0.1948, 0.6045, 0.651], ["O", 0.8326, 0.831, 0.8964], ["O", 0.0681, 0.9554, 0.7157], ["O", 0.2304, 0.0457, 0.6799], ["B", 0.0724, 0.8329, 0.7159], ["O", 0.2968, 0.4638, 0.9625], ["O", 0.2795, 0.3178, 0.5284], ["O", 0.4618, 0.8831, 0.7728], ["O", 0.4438, 0.9406, 0.8386], ["O", 0.364, 0.4045, 0.9004], ["O", 0.9369, 0.242, 0.9533], ["O", 0.2261, 0.6867, 0.4437], ["B", 0.7501, 0.3169, 0.4813], ["O", 0.7698, 0.6363, 0.9154], ["O", 0.9546, 0.7202, 0.823], ["O", 0.5487, 0.2964, 0.8745], ["O", 0.5296, 0.7649, 0.4641], ["O", 0.9729, 0.8173, 0.9609], ["O", 0.0808, 0.9248, 0.6153], ["O", 0.4144, 0.5652, 0.7541], ["B", 0.5934, 0.6724, 0.448], ["O", 0.3557, 0.8734, 0.4142], ["B", 0.0392, 0.8192, 0.5986], ["B", 0.3791, 0.3017, 0.5518], ["O", 0.0601, 0.3636, 0.5015], ["B", 0.1869, 0.8531, 0.8236], ["O", 0.3761, 0.4094, 0.8027], ["O", 0.9588, 0.3911, 0.7333], ["O", 0.8233, 0.5541, 0.7684], ["B", 0.1993, 0.6536, 0.6135], ["O", 0.5881, 0.4813, 0.9195], ["O", 0.2532, 0.6928, 0.5129], ["Si", 0.9848, 0.166, 0.9144], ["O", 0.6478, 0.3201, 0.5039], ["O", 0.0481, 0.7673, 0.7495], ["O", 0.1335, 0.1674, 0.9172], ["O", 0.3885, 0.3886, 0.4171], ["O", 0.9498, 0.0243, 0.9192], ["O", 0.9366, 0.2222, 0.8734], ["O", 0.9239, 0.8164, 0.5833], ["B", 0.4431, 0.9291, 0.5463], ["B", 0.8463, 0.9141, 0.5892], ["O", 0.4626, 0.6207, 0.5373], ["O", 0.452, 0.1115, 0.8813], ["O", 0.3408, 0.6164, 0.8163], ["B", 0.111, 0.0281, 0.6852], ["B", 0.9953, 0.0089, 0.628], ["Si", 0.8556, 0.4105, 0.7673], ["B", 0.7969, 0.072, 0.7414], ["Si", 0.9999, 0.2832, 0.8346], ["B", 0.5083, 0.6192, 0.7348], ["O", 0.634, 0.7069, 0.5677], ["O", 0.4222, 0.8899, 0.677], ["O", 0.4947, 0.7205, 0.9502], ["O", 0.0728, 0.2057, 0.7345], ["B", 0.0873, 0.6484, 0.7516], ["O", 0.4844, 0.3631, 0.5458], ["Si", 0.4915, 0.7728, 0.9059], ["B", 0.1142, 0.4694, 0.8706], ["B", 0.2399, 0.6268, 0.479], ["O", 0.3681, 0.229, 0.5844]]}, "definitions": "The barrier for holes is the channel's valence edge less the insulator's, and that for electrons is the insulator's conduction edge less the channel's. By our own rule, the glass's valence edge passes over one filled level for every 20 anions, which in oxides usually puts it 0.2 to 0.7 eV under the highest, and with nitrogen can put it further. Its conduction edge passes over up to as many empty levels that are spread over fewer than ten atoms.", "run_times": ["r²SCAN and HSE06 on the channel's crystal in our DFT code (8 atoms): 120 s on 16 vCPUs (Intel Xeon).", "melt, quench and vibrations of the glass with PET-MAD, 6 runs (130 atoms): 3,027 to 3,882 s each on 4 vCPUs (AMD EPYC).", "r²SCAN relaxation of the glass in our DFT code, 6 runs (130 atoms): 197 to 810 s each on 16 vCPUs (AMD EPYC, Intel Xeon).", "levels of the glass in our DFT code, once with HSE06 and twice with dielectric-dependent PBE0, 6 runs (130 atoms): 247 to 446 s each on 16 vCPUs (AMD EPYC).", "melt and quench of the insulator on the channel with PET-MAD, 10 runs (247 atoms): 653 to 1,836 s each on 16 vCPUs (AMD EPYC, Intel Xeon).", "r²SCAN relaxation of the stack in our DFT code, 10 runs (247 atoms): 145 to 438 s each on 16 vCPUs (AMD EPYC, Intel Xeon)."]}